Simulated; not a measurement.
{"formula": "Na2PdO2", "space_group": "Immm", "property": "point defect", "of": {"defect": "V on Pd's site"}, "method": {"name": "r²SCAN supercell at one k-point, searched from several starting structures in PBEsol, corrected for its size, and set against HSE06's band edges", "program": "VASP 6.6.1, with our DFT code for the band edges and the permittivity, our DFT code for the search for higher spins, and pydefect 0.10.1 for the correction", "known_error": "Twenty-nine levels of Ti to Cu, nearly all in tetrahedral semiconductors, were 0.2 eV from measured ones on average, but both in gaps of over 3.5 eV were 0.8 too high; formation energies were 0.5 eV off for Schottky and Frenkel pairs, nearly all in halides, and a like calculation of neutral oxygen vacancies was 0.8 eV off."}, "notes": ["Charges from +3 to −1 were calculated, in a supercell of 60 atoms whose images lie 9.5 Å apart. There, at one mean-value k-point, away from Γ, VASP relaxed 21 defect structures with PBEsol, and then, with r²SCAN, the best at each charge that the defect held. A relaxation stops, often at its first step in the second functional, once it is predicted to gain under 4 meV more in the first or 8 meV in the second, and that gain is counted. One that runs out of steps may have up to 50 meV left. The size correction (after Kumagai and Oba) uses a static permittivity of 5.4 to 10.6 by axis.", "Where V has a partly filled d or f shell, its levels are less sure, since r²SCAN misplaces such a shell.", "O₂ is taken as no richer than at 1000 K and 1 bar, and all else is at 0 K.", "The remaining notes are on the crystal's structure and ground state.", "In our tests on compounds of Rh, Ir, Pd, Pt or Au with oxygen or a halogen, the gap in r²SCAN was typically 30 to 50% narrower than HSE06's, which may itself be too wide."], "caution": "Some of these results are doubtful; see the notes after them.", "values": {"host_band_gap_eV": 3.11, "stable_charges": [1, 0, -1], "transition_levels": [{"charges": "+1/0", "above_valence_band_eV": 1.73, "below_conduction_band_eV": 1.38}, {"charges": "0/-1", "above_valence_band_eV": 2.55, "below_conduction_band_eV": 0.56}], "formation_energy_with_fermi_level_at_valence_band_top_eV": {"+1": 3.06, "0": 4.79, "-1": 7.35}, "formation_energy_with_fermi_level_in_mid_gap_eV": 4.62, "growth_for_these_energies": {"favours_the_defect": "most", "chemical_potentials_from_elements_at_0_K_eV": {"V": -7.45, "Pd": 0.0}, "in_equilibrium_with": ["elemental Pd", "solid Na₅VO₅ from the Materials Project"]}, "unpaired_electrons": {"+1": 0, "0": 1, "-1": 2}, "capture_of_a_carrier": {"charge_before": 0, "captures": "hole", "zero_phonon_line_eV": 1.73, "relaxation_energy_eV": null, "mean_phonon_energy_meV": null, "huang_rhys_factor": null, "classical_barrier_to_nonradiative_capture_eV": null, "emission_peak_if_radiative_eV": null, "emission_width_at_300_K_eV": null}}, "structure": {"cell": {"a": 3.071, "b": 4.549, "c": 9.63}, "sites": [["Na", "4i", 0, 0, 0.3201], ["Pd", "2a", 0, 0, 0], ["O", "4j", 0.5, 0, 0.14]], "relaxed_in": "r²SCAN", "starting_structure": "a calculated one, made by putting other elements into a structure from the Materials Project or the Crystallography Open Database and relaxing it with the learned potential PET-OMat"}, "ground_state": {"method": "r²SCAN", "program": "our DFT code", "energy_above_hull_meV_per_atom": 0, "magnetic_order": "none"}, "notes_on_the_results": {"notes": ["Aligned by the mean electrostatic potential, HSE06's valence-band top lies 0.90 eV below r²SCAN's, and its conduction-band bottom 0.65 eV above r²SCAN's, whose gap is 1.56 eV with the supercell's settings. Unless it is said below, a deep level stays put while those edges move, so its depth changes by that edge's shift.", "At a charge of +1, it has 4 O at 1.87 Å, where Pd had 4 O at 2.04 Å. At a charge of 0, with one unpaired electron and 63% of the atoms' spin on one Pd, it has 4 O at 1.81 to 1.93 Å, where Pd had 4 O at 2.04 Å. At a charge of −1, with two unpaired electrons and 65% of the atoms' spin on two Pd, it has 4 O at 1.86 Å, where Pd had 4 O at 2.04 Å.", "Where a closed shell's last filled and first empty orbitals lay close in energy and were at least partly localised, our DFT code relaxed it in r²SCAN both without spin and as a triplet. For the charge of −1, where they lay 0.30 eV apart, the triplet was then relaxed in VASP too, and there it lies 1.46 eV lower than the closed shell once the spread carriers have moved with the band edges (0.16 eV lower before), and so takes its place. No state with opposed spins and no net moment was sought.", "At a charge of 0 the defect can capture a hole from the valence-band top, which frees 1.73 eV. The energy that the atoms then give to phonons is uncertain, since before they move the captured carrier may lie partly in a band, so it isn't given, and nor is what follows from it. Any error in HSE06's gap passes into these energies. Transitions within V's own d or f shells weren't calculated.", "The level (0/−1) lies inside r²SCAN's own conduction band, and would leave the gap if it moved with that edge to HSE06's. By this method, the last electron at a charge of −1 is bound hardly more deeply, if at all, than one that traps itself in the perfect crystal, which gains 0.49 eV with its self-interaction avoided. So it may belong or pass to the host, and that charge may not be stable. Only the nearest neighbours are listed, so longer bonds may be left out. In such a compound of Pd, HSE06's gap may be too wide as well as too narrow, and the levels' depths err with it. The edges' error also passes into the formation energies of charged states, and of those with a shallow or localised carrier."]}, "run_times": {"this_property": ["Our DFT code, r²SCAN single point (5 atoms, 135 k-points): 7 s on 4 vCPUs (Intel Xeon).", "Our DFT code, HSE06 single point with band energies (5 atoms, 135 k-points, bands at 7 k-points): 34 s on 16 vCPUs (Intel Xeon).", "Our DFT code, r²SCAN single point with band energies (5 atoms, 384 k-points, bands at 4 k-points): 8 s on 4 vCPUs (Intel Xeon).", "Our DFT code, r²SCAN DFPT Γ-point phonons, permittivity and Born charges with their ground state (5 atoms, 240 k-points, further k-points of its own for the field's response): 12 s on 16 vCPUs (Intel Xeon).", "pydefect, finite-size charge corrections, 24 runs: 1 to 3 s each on 4 vCPUs, summing to 46 s.", "Our DFT code, r²SCAN relaxation of a supercell's atoms, to compare its spins, 2 runs (60 atoms, 1 k-point): 45 s (3 steps) and 8.9 min (spin-polarised, 7 steps) on 4 vCPUs (Intel Xeon).", "Its runs, timed or not, include those on the perfect crystal, and any on an element, but not those behind its hull of competing phases."]}}